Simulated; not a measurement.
{"formula": "HfZr3O8", "space_group": "I-42m", "property": "piezoelectric response", "method": {"name": "r²SCAN, from the Berry phases and stresses of strained cells, the Born charges and the vibrations at Γ, at 0 K", "program": "dft", "known_error": "In our tests of r²SCAN on three crystals like wurtzite, d₃₃ was 2 to 20% from the measured one, and a soft crystal's coefficients, or those whose electrons' and atoms' parts largely cancel, can be much further off."}, "notes": ["The coefficients are the independent ones of one domain, in Voigt's notation, with x along a and y in the plane of a and b. e is for a held strain, and d for a free crystal.", "The values leave out spin–orbit coupling.", "The remaining notes are on the crystal's structure and ground state.", "The gap in r²SCAN is typically 20 to 30% too narrow, by our tests."], "caution": "Some of these results are doubtful; see the notes after them.", "values": {"largest_longitudinal_e_C_per_m2": 0.72, "largest_longitudinal_d_pC_per_N": null, "largest_shear_d_pC_per_N": null, "size_of_hydrostatic_d_pC_per_N": 0.0, "largest_longitudinal_g_mV_m_per_N": 27.3, "largest_thickness_coupling_k2_percent": 0.4, "largest_shear_thickness_coupling_k2_percent": null, "largest_clamped_film_e31f_C_per_m2": 1.55, "largest_harvesting_figure_GPa": null, "e_C_per_m2": {"e14": 0.84, "e36": 0.19}, "d_pC_per_N": null, "elastic_constants_GPa": {"C11": 481, "C12": 133, "C13": 65.5, "C33": 302, "C44": 24.0, "C66": 71.6}}, "structure": {"cell": {"a": 5.084, "c": 10.444}, "sites": [["Hf", "2a", 0, 0, 0], ["Zr", "2b", 0, 0, 0.5], ["Zr", "4d", 0, 0.5, 0.25], ["O", "8i", 0.2487, 0.2487, 0.098], ["O", "8i", 0.2501, 0.2501, 0.8487]], "relaxed_in": "r²SCAN", "starting_structure": "an ordered model of a disordered alloy, made by putting other elements into a structure from the Materials Project or the Crystallography Open Database and relaxing it with the learned potential PET-OMat"}, "ground_state": {"method": "r²SCAN", "program": "dft", "energy_above_hull_meV_per_atom": 32, "magnetic_order": "none"}, "notes_on_the_results": {"notes": ["Strain coefficients, for a free crystal, as calculated but too unsure to count: d₁₄ = 35.1 and d₃₆ = 2.7 pC/N.", "The longitudinal e is largest in size along (x, y, z) = (0.58, 0.58, 0.58), at +0.72 C/m². Of that, +0.03 comes from the electrons with the atoms held, and +0.69 from the atoms' shifts, to which the vibration at 90 cm⁻¹ (84% O and 12% Hf, by kinetic energy) gives +1.45.", "A plate's most nearly longitudinal thickness vibration has a coupling k² of up to 0.4%, with the plate's normal along (x, y, z) = (0.49, 0.49, 0.73). Along it, the static permittivity with the cell held is 50.4, and the stiffness against stretching is 225 GPa. A shear thickness vibration's k² is too unsure to count as a result, since a small error in the forces would change it by more than a quarter.", "In a film that its substrate holds in the plane, the transverse coefficient e₃₁,f, which is the charge on its faces for a stretch in the plane, is up to 1.55 C/m² in size, with the film's normal along (x, y, z) = (0.67, 0.67, 0.30). With that normal, e₃₁,f is −1.55 C/m² for a stretch along (x, y, z) = (−0.21, −0.21, 0.95), against −0.30 for one across that. Of the −1.55, −0.06 comes from the electrons with the atoms held, and −1.49 from the atoms' shifts, to which the vibration at 90 cm⁻¹ (84% O and 12% Hf, by kinetic energy) gives −3.46. Its square over the permittivity is too unsure to count as a result, since a small error in the forces would change that by more than a quarter.", "The strain coefficients d are too unsure to count one by one, since together they would change by more than a quarter with C₁₁, C₂₂, … C₆₆ each 1 GPa stiffer and the vibrations stiffer by their likely error. Most of that change comes from the vibrations, the lowest of which is at 73 cm⁻¹. So stiffened, the largest longitudinal d would be 10.4 pC/N and the largest shear coefficient would be 25.7 pC/N. A plate's largest voltage coefficient g is less sensitive, and is 27.3 mV m/N in size, with the field along (x, y, z) = (0.46, 0.46, 0.76). The crystal isn't polar, so an equal pressure on all sides gives no polarisation.", "Those oversensitive figures came out as follows: the shear k² 3.7%, e₃₁,f²/ε 3.4 GPa, the largest longitudinal d 14.0 pC/N and the largest shear coefficient 35.1 pC/N."]}, "run_times": {"this_property": ["r²SCAN DFPT Γ-point phonons, permittivity and Born charges with their ground state (12 atoms, 75 k-points, 75-point k-mesh for the density and further k-points of its own for the field's response): 21 s on 16 vCPUs (AMD EPYC).", "r²SCAN single point with Berry-phase polarisation, 5 runs (12 atoms, 5×5×5 k-mesh): 12 to 28 s each on 4 vCPUs (AMD EPYC), summing to 1.8 min.", "Together these used 13 vCPU-minutes."]}}